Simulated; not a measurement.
{"formula": "C12H8O4N2", "space_group": "P-1", "property": "refractive index and optical absorption", "method": {"name": "r²SCAN+rVV10 by independent particles, moved to HSE06's gap, without excitons, local fields, phonons or spin–orbit coupling", "program": "dft", "known_error": "In our tests on three crystals of molecules or rare-gas atoms the refractive index was 6 to 9% too high, partly because their relaxed cells are denser than the measured ones."}, "notes": ["Local fields, which are strong in a molecule or a molecular ion, would lower the index most along its bonds, and can halve the birefringence, though they hardly changed a carbonate's.", "The onsets rest on HSE06's gap, which is too narrow in such crystals, and leave out excitons, which lower a real edge and so take back much of that error, or reverse it. In our two tests, that gap lay 0.3 and 0.4 eV above the measured edge of absorption.", "Coordinates of k are in the reciprocal axes of the conventional cell.", "The remaining notes are on the crystal's structure and ground state.", "In a crystal of molecules, the gap in r²SCAN+rVV10 was typically 35 to 45% narrower than by G₀W₀ in our tests."], "structure": {"cell": {"a": 3.58, "b": 6.266, "c": 10.703, "alpha": 100.03, "beta": 94.16, "gamma": 91.64}, "sites": [["C", "2i", -0.0045, 0.4389, 0.3212], ["C", "2i", 0.0543, 0.4511, 0.5563], ["C", "2i", 0.102, 0.4616, 0.7813], ["C", "2i", 0.2502, 0.2563, 0.7585], ["C", "2i", 0.2952, 0.1597, 0.6328], ["C", "2i", 0.3565, 0.1461, 0.8656], ["H", "2i", 0.0655, 0.5396, 0.8781], ["H", "2i", 0.1123, 0.2802, 0.309], ["H", "2i", 0.4135, 0.0009, 0.6117], ["H", "2i", 0.4057, 0.1032, 0.0871], ["O", "2i", 0.2857, 0.2202, 0.9757], ["O", "2i", 0.4703, 0.035, 0.1654], ["N", "2i", 0.1998, 0.254, 0.5341]], "relaxed_in": "r²SCAN+rVV10", "starting_structure": "a measured one from the Crystallography Open Database"}, "values": {"refractive_index_at_long_wavelengths": 1.88, "electronic_permittivity": 3.62, "refractive_index_at_589_nm": 1.96, "refractive_index_at_589_nm_by_polarisation": {"at 28° from a": 1.53, "at 43° from b": 1.97, "at 26° from c": 2.4}, "birefringence_at_long_wavelengths": 0.71, "birefringence_at_589_nm": 0.875, "abbe_number": 13, "onset_of_direct_absorption_at_1_per_μm_eV": 3.62, "onset_above_band_gap_eV": 0.26, "onset_of_direct_absorption_at_10_per_μm_eV": 3.68, "direct_absorption_at_589_nm_per_μm": 0, "efficiency_of_an_ideal_solar_cell_0.5_μm_thick_by_direct_absorption_percent": 0.8}, "ground_state": {"method": "r²SCAN+rVV10", "program": "dft", "energy_above_hull_meV_per_atom": 211, "magnetic_order": "none"}, "notes_on_the_results": {"notes": ["Every transition is moved up by 0.82 eV, which makes the least direct gap 3.49 eV, as in HSE06. The band gap in HSE06 is 3.36 eV, and without phonons nothing is absorbed between the two.", "The transition across r²SCAN+rVV10's least direct gap, at the zone-boundary point k = (0.5, −0.5, 0), is weak: its Kane energy 2|p|²/m is 0.05 eV, as a mean over polarisations. The first transition at that point whose mean Kane energy is 1 eV or more lies 0.45 eV higher.", "Some polarisation reaches 1 per μm at 3.61 eV, and at 3.99 eV all of them do, a spread of 0.38 eV. The first polarisation lies at 9° from c and the last at 46° from b, 84° apart.", "Up to 10 eV, the mean ε₂, smoothed by 0.1 eV, has peaks of 6.8 at 3.9 eV, 4.2 at 5.9 eV, 3.2 at 7.1 eV and 1.7 at 9.0 eV.", "The mean indices, the absorption, its onsets and the efficiency are from n and k averaged over the three principal polarisations, whose permittivities are the eigenvalues of the complex tensor. The electronic permittivity is the mean of those eigenvalues in the static limit, and so needn't be the mean index squared.", "The remaining notes are on the crystal's structure and ground state.", "Its volume ends 7% smaller than in the measured structure from which it began. The calculation leaves out thermal and zero-point expansion."]}, "run_times": {"this_property": ["HSE06 single point with band energies (26 atoms, 48 k-points, bands at 6 k-points): 22 s on 16 vCPUs (AMD EPYC).", "r²SCAN+rVV10 single point with independent-particle optics (26 atoms, 96 k-points, 105 bands, k·p interpolation between the k-points): 26 s on 16 vCPUs (AMD EPYC).", "r²SCAN+rVV10 single point with independent-particle optics (26 atoms, 96 k-points, 1 k-point for the optics, 36 empty bands): 15 s on 16 vCPUs (AMD EPYC).", "Together these used 17 vCPU-minutes."]}}